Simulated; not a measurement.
{"formula": "KTlReCl6", "space_group": "P-31c", "property": "orbital make-up of the electronic states", "method": {"name": "r²SCAN+rVV10, with Löwdin's projections of the states", "program": "our DFT code", "known_error": "In our tests on 61 crystals, our DFT code and VASP agreed within 0.05 eV on a centre and 1 point on a share nine times in ten, but another choice of orbitals often changes a share by 10 to 60% of itself, and typically moves a centre by 0.1 eV, or by 0.3 for an early metal's d and 0.7 for a metal's p."}, "notes": ["Our DFT code projects the states on free atoms' orbitals, made orthogonal by Löwdin's method, and our own script averages over energy, so counts and shares are approximate.", "A shell's centre is the mean energy of the middle 80% of its filled states, over all its element's atoms, and its marks are the means around their 10% and 90% points. Its count includes its share of the bonds, so a formally empty shell has one too.", "Energies are from the valence-band top, and states are counted down to −12 eV, or −17 for K 3p, Tl 6s, Tl 6p and Cl 3p. A shell may have gaps between its marks, so its centre is a mean and needn't be a level. Weight in a distant band can pull a mark far out, and the centre too.", "The shares of the highest filled and the lowest empty state are means over any states that are degenerate with them. Those within 0.3 eV can differ, since a flatter band nearby can outweigh that state.", "The rest of the states lies in shells that aren't named, such as most elements' outer s, or in no orbital, as between the atoms. Most metals' empty p shells aren't projected on, so their neighbours' counts and shares take in part of that weight.", "These states are calculated without spin–orbit coupling, which would split Re 5d and Tl 6p.", "The remaining notes are on the crystal's structure and ground state.", "Without a U, the gap in r²SCAN+rVV10 of a compound with moments on an open d shell can be several times too narrow.", "With spin–orbit coupling a gap in r²SCAN+rVV10 is usually too narrow, so it needn't be nearer the real one than the gap without.", "The magnetic orders were compared without spin–orbit coupling, which is strong on Re, and can change which is lowest.", "r²SCAN+rVV10 can choose the wrong magnetic order, or give one to a crystal that really has none."], "structure": {"cell": {"a": 7.453, "c": 11.207}, "sites": [["K", "2c", "1/3", "2/3", 0.25], ["Tl", "2b", 0, 0, 0], ["Re", "2d", "2/3", "1/3", 0.25], ["Cl", "12i", 0.0738, 0.4083, 0.6281]], "relaxed_in": "r²SCAN+rVV10", "starting_structure": "a calculated one from the Alexandria database"}, "values": {"filled_shells": {"K 3p": {"electrons_per_atom": 6.0, "centre_eV": -12.49, "lower_mark_eV": -12.5, "upper_mark_eV": -12.5}, "Tl 6s": {"electrons_per_atom": 2.0, "centre_eV": -3.66, "lower_mark_eV": -5.6, "upper_mark_eV": -1.1}, "Tl 6p": {"electrons_per_atom": 0.7, "centre_eV": null, "lower_mark_eV": null, "upper_mark_eV": -1.4}, "Re 5d": {"electrons_per_atom": 4.9, "centre_eV": -2.98, "lower_mark_eV": -4.9, "upper_mark_eV": -0.1}, "Cl 3p": {"electrons_per_atom": 5.4, "centre_eV": -2.75, "lower_mark_eV": -4.8, "upper_mark_eV": -1.3}}, "shares_within_0.3_eV_of_the_valence_band_top_percent": {"Re 5d": 53, "Cl 3p": 42, "Tl 6p": 2, "Tl 6s": 1, "the rest": 2}, "shares_within_0.3_eV_of_the_conduction_band_bottom_percent": {"Re 5d": 74, "Cl 3p": 19, "Tl 6p": 3, "the rest": 3}, "shares_of_the_highest_filled_state_percent": {"Re 5d": 48, "Cl 3p": 44, "Tl 6s": 6, "Tl 6p": 2, "the rest": 1}, "shares_of_the_lowest_empty_state_percent": {"Re 5d": 74, "Cl 3p": 16, "Tl 6p": 4, "the rest": 6}}, "ground_state": {"method": "r²SCAN+rVV10", "program": "our DFT code", "energy_above_hull_meV_per_atom": 91, "magnetic_order": "antiferromagnetic"}, "notes_on_the_results": {"notes": ["Part of Tl 6p lies far down, among the s bands, which pull its lower mark down to −15.1 eV, and can pull its centre too, which comes out at −5.84 eV, so neither is given as a value.", "The highest energy at which K 3p holds most of the states is −12.45 eV, and the next band begins 2.15 eV above that."]}, "run_times": {"this_property": ["Our DFT code, r²SCAN+rVV10 single point with density of states (18 atoms, 48 k-points, 405-point k-mesh for the density of states, spin-polarised): 2.0 min on 16 vCPUs (Intel Xeon)."]}}